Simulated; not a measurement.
{"material": "amorphous Sn₅₅In₂₆Al₁₉ oxide", "family": "amorphous oxide semiconductors", "design": {"base": "Sn", "second": "Al", "second_percent": 19, "third": "In", "third_percent": 26, "fourth": null, "fourth_percent": 0}, "nominal_atomic_percent": {"Al": 6.85, "In": 9.37, "O": 63.96, "Sn": 19.82}, "method": "One cell of this glass, which learned potentials quenched from the melt and DFT then relaxed. One cell's values scatter about the glass's. Springs kept the hot anions from pairing. So fast a quench leaves more disorder than a real glass has, and the composition may really crystallise or unmix. VASP then calculated the cells in r²SCAN+rVV10 at one k-point, without spin. A cell counts as relaxed if no force is over 0.15 eV/Å. A learned potential proposes how the ions follow a strain or a field, and directions in which it slides are pinned. That can leave one cell's modulus a fifth too high. The moduli are Voigt's averages, an upper bound. Neighbours are counted within 1.32 times the cation's usual distance to its three nearest anions, and their means are over the cations. The mean bond length averages each kind of bond's median. The formation energy is from the elements' crystals and molecules, whose runs had their own cutoff and k-meshes, with no correction. The electrons' responses are plain r²SCAN's. The spectrum is of independent electrons on a finer mesh, with the empty bands raised by HSE06's shift. Tauc's line is fitted where α is 30,000 to 200,000 per cm, and no gap is given where it ends well below the cells' lowest transitions. The index is at 633 nm, from ε∞ in a finite field, with that spectrum's dispersion.", "check_against_measurements": {"summary": "Against measurements on dense films and bulk glasses of oxides and oxynitrides, this method's mean error, and its root-mean-square error in a change, were: density 1% low and 5% (45 cases); Young's modulus 18% low and 21% (29 cases); index 1% high and 3% (34 cases); dielectric constant κ 3% low and 37% (76 cases); Tauc gap 13% low and 23% (31 cases, and 1 with no value). Over amorphous materials of all sorts, they were 1% high and 2% for 50 bond lengths, and 1% high and 13% for 53 coordination numbers. No formation energy or thermal conductivity was compared.", "properties": {"density": {"bar": "met", "least_change_taken_as_resolved": "12%"}, "Young's modulus": {"bar": "missed, with an error in a change of 21% (23% among films), against a bar of 11% and 64% for predicting no change", "least_change_taken_as_resolved": "26%"}, "refractive index": {"bar": "missed, with an error in a change of 4.1% among films, against a bar of 3.5% and 19% for predicting no change", "least_change_taken_as_resolved": "7%"}, "dielectric constant κ": {"bar": "missed, with an error in a change of 37% (45% among films), against a bar of 15% and 90% for predicting no change", "least_change_taken_as_resolved": "57%"}, "mean bond length": {"bar": "missed, with an error in a change of 2.7% among films, against a bar of 2% and 22% for predicting no change", "least_change_taken_as_resolved": "4%"}, "mean coordination number": {"bar": "missed, with an error in a change of 13% (15% among films), against a bar of 10% and 69% for predicting no change", "least_change_taken_as_resolved": "17%"}}}, "atoms_in_the_cell": {"Al": 7, "In": 9, "O": 62, "Sn": 19}, "density_g_per_cm3": 6.189, "youngs_modulus_gpa": 116.89, "mean_coordination": 5.629, "mean_bond_length_angstrom": 2.051, "formation_energy_ev_per_atom": -2.016, "bulk_modulus_gpa": 115.53, "shear_modulus_gpa": 43.898, "failures": [], "structure_from_the_learned_potential": {"cubic_cell_side_angstrom": 10.64, "positions_angstrom": {"Al": [[2.971, 7.717, 10.6], [5.318, 1.18, 10.146], [1.161, 9.361, 5.785], [3.378, 3.317, 0.525], [5.411, 5.71, 5.789], [1.323, 9.964, 0.322], [7.784, 9.078, 5.617]], "In": [[7.919, 6.251, 3.357], [3.531, 0.302, 2.142], [3.769, 3.437, 7.761], [4.569, 6.091, 2.589], [10.441, 8.265, 8.79], [7.865, 3.24, 0.988], [0.827, 4.339, 6.958], [5.763, 1.213, 6.691], [3.105, 10.589, 8.383]], "O": [[9.374, 4.6, 0.506], [5.21, 7.096, 4.315], [4.075, 1.691, 0.648], [6.825, 1.869, 4.98], [4.401, 3.854, 9.842], [5.43, 4.786, 7.438], [6.26, 7.327, 9.556], [0.852, 6.651, 7.59], [5.38, 10.031, 9.86], [3.682, 8.588, 8.691], [8.836, 6.593, 7.712], [10.519, 5.275, 5.282], [5.695, 10.247, 2.071], [2.663, 8.297, 6.0], [8.723, 10.52, 5.151], [10.36, 8.963, 6.848], [3.542, 10.207, 4.174], [1.334, 0.646, 1.639], [9.659, 2.933, 6.082], [0.484, 8.061, 4.674], [10.02, 0.909, 8.308], [10.225, 4.051, 8.672], [1.751, 0.646, 9.767], [0.866, 4.116, 2.813], [8.522, 4.186, 3.259], [6.383, 9.636, 4.67], [2.63, 6.159, 3.707], [1.815, 6.597, 1.113], [4.566, 7.35, 0.942], [9.523, 1.835, 3.332], [1.614, 3.559, 0.135], [7.137, 4.645, 9.908], [4.628, 4.451, 4.548], [4.609, 1.501, 8.542], [2.942, 9.321, 0.941], [7.452, 7.678, 1.824], [4.044, 2.185, 6.064], [6.969, 1.649, 10.465], [8.428, 7.598, 4.933], [1.799, 2.781, 7.996], [8.689, 10.121, 2.414], [1.498, 3.102, 5.112], [7.43, 9.046, 7.311], [3.582, 4.338, 1.914], [3.414, 6.273, 9.405], [10.002, 6.519, 2.363], [0.876, 0.077, 4.581], [3.151, 2.041, 3.394], [7.0, 5.2, 5.144], [7.754, 9.4, 10.49], [9.572, 1.952, 0.084], [9.633, 7.05, 10.279], [7.505, 1.139, 7.833], [4.984, 7.246, 6.784], [0.376, 8.938, 1.991], [6.71, 2.229, 2.459], [4.815, 10.001, 6.82], [1.94, 0.11, 6.711], [1.521, 8.489, 9.831], [10.117, 9.838, 10.396], [6.371, 5.024, 2.349], [2.847, 5.113, 6.734]], "Sn": [[2.553, 1.221, 5.135], [9.98, 7.012, 6.088], [2.888, 6.971, 7.535], [10.141, 3.514, 4.211], [9.18, 8.441, 1.087], [6.029, 8.74, 0.733], [0.545, 2.286, 9.49], [4.511, 8.772, 5.163], [8.877, 5.407, 9.296], [2.753, 4.027, 3.748], [1.129, 7.285, 2.988], [5.387, 5.515, 9.344], [6.523, 3.654, 3.924], [8.516, 0.522, 9.743], [5.714, 8.706, 8.192], [7.139, 0.437, 3.375], [10.525, 0.226, 2.879], [0.531, 5.047, 1.086], [9.059, 1.176, 6.582]]}}, "structure_relaxed_by_dft": {"cubic_cell_side_angstrom": 10.624, "positions_angstrom": {"Al": [[2.97, 7.711, 10.568], [5.315, 1.192, 10.132], [1.157, 9.347, 5.776], [3.379, 3.308, 0.527], [5.409, 5.707, 5.782], [1.321, 9.949, 0.333], [7.774, 9.07, 5.608]], "In": [[7.903, 6.244, 3.348], [3.529, 0.303, 2.145], [3.761, 3.431, 7.749], [4.554, 6.093, 2.568], [10.406, 8.297, 8.777], [7.865, 3.245, 0.999], [0.815, 4.319, 6.945], [5.768, 1.216, 6.692], [3.102, 10.57, 8.384]], "O": [[9.375, 4.602, 0.501], [5.197, 7.083, 4.303], [4.071, 1.685, 0.649], [6.8, 1.863, 4.965], [4.407, 3.841, 9.832], [5.42, 4.787, 7.429], [6.268, 7.313, 9.536], [0.832, 6.65, 7.587], [5.374, 10.026, 9.841], [3.686, 8.561, 8.701], [8.789, 6.539, 7.666], [10.499, 5.265, 5.259], [5.682, 10.227, 2.071], [2.657, 8.285, 6.005], [8.707, 10.508, 5.129], [10.329, 8.963, 6.83], [3.504, 10.164, 4.164], [1.336, 0.654, 1.648], [9.642, 2.92, 6.07], [0.487, 8.046, 4.671], [10.028, 0.877, 8.308], [10.208, 4.033, 8.655], [1.754, 0.643, 9.768], [0.871, 4.112, 2.808], [8.504, 4.181, 3.236], [6.367, 9.625, 4.668], [2.622, 6.156, 3.697], [1.817, 6.596, 1.101], [4.565, 7.334, 0.913], [9.504, 1.84, 3.309], [1.624, 3.556, 0.128], [7.133, 4.637, 9.901], [4.621, 4.444, 4.553], [4.607, 1.507, 8.531], [2.938, 9.295, 0.954], [7.43, 7.667, 1.821], [4.039, 2.172, 6.059], [6.964, 1.653, 10.458], [8.412, 7.594, 4.919], [1.797, 2.758, 7.977], [8.668, 10.108, 2.401], [1.489, 3.088, 5.106], [7.436, 9.048, 7.307], [3.574, 4.332, 1.914], [3.402, 6.245, 9.391], [9.983, 6.523, 2.36], [0.857, 0.091, 4.587], [3.172, 2.041, 3.399], [6.997, 5.19, 5.139], [7.743, 9.385, 10.461], [9.565, 1.947, 0.101], [9.596, 7.058, 10.241], [7.519, 1.153, 7.824], [4.987, 7.244, 6.77], [0.383, 8.93, 1.987], [6.685, 2.221, 2.446], [4.813, 9.99, 6.816], [1.942, 0.099, 6.707], [1.516, 8.486, 9.807], [10.105, 9.83, 10.407], [6.353, 5.02, 2.337], [2.83, 5.105, 6.717]], "Sn": [[2.547, 1.218, 5.132], [9.957, 6.994, 6.077], [2.869, 6.955, 7.531], [10.12, 3.512, 4.196], [9.165, 8.42, 1.094], [6.02, 8.73, 0.728], [0.552, 2.277, 9.484], [4.505, 8.756, 5.164], [8.867, 5.397, 9.274], [2.755, 4.022, 3.754], [1.127, 7.284, 2.979], [5.384, 5.506, 9.34], [6.503, 3.645, 3.916], [8.504, 0.527, 9.739], [5.717, 8.696, 8.183], [7.121, 0.438, 3.366], [10.503, 0.225, 2.875], [0.551, 5.035, 1.079], [9.083, 1.15, 6.58]]}}, "run_times": ["melt and quench on the learned potential PET-MAD-S 1.6 (with VASP's single points, to correct its pressure), 6 runs (97 to 100 atoms): 2,337 to 6,167 s each on 16 vCPUs (AMD EPYC, Intel Xeon).", "r²SCAN+rVV10 relaxation in VASP, 6 runs (97 to 100 atoms): 454 to 2,360 s each on 16 vCPUs (AMD EPYC).", "r²SCAN response to a field in VASP, 4 runs (97 to 100 atoms): 1,816 to 3,754 s each on 16 vCPUs (AMD EPYC, Intel Xeon).", "r²SCAN+rVV10 force constants in VASP, 4 runs (97 to 100 atoms): 655 to 1,121 s each on 16 vCPUs (AMD EPYC, Intel Xeon).", "r²SCAN+rVV10 elastic constants in VASP, 6 runs (97 to 100 atoms): 1,091 to 1,992 s each on 16 vCPUs (AMD EPYC).", "HSE06 levels in VASP, 4 runs (97 to 100 atoms): 181 to 422 s each on 16 vCPUs (AMD EPYC, Intel Xeon).", "r²SCAN optical spectrum in VASP, 4 runs (97 to 100 atoms): 1,209 to 2,413 s each on 16 vCPUs (AMD EPYC)."]}